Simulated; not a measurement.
{"formula": "Tl3Mg2Br7", "space_group": "Cmmm", "property": "effective masses", "method": {"name": "r²SCAN+rVV10 without spin–orbit coupling or phonons, as the bare bands' conductivity masses, averaged over each edge's carriers at 300 K", "program": "The DFT code and BoltzTraP2 26.3.1", "known_error": "Without spin–orbit coupling, masses in compounds of Tl, Pb, Bi, Po or At can be far off, and in our tests on two lead chalcogenides were about four times the measured ones or more."}, "notes": ["A carrier's mass is the harmonic mean over directions.", "The distance to the next band is the least at one k-point, among the states within 0.1 eV of the edge.", "Spin–orbit coupling on its heavy atoms can change the masses markedly.", "Coordinates of k are in the reciprocal axes of the conventional cell.", "The remaining notes are on the crystal's structure and ground state.", "Without spin–orbit coupling, the gap in r²SCAN+rVV10 of a halide of Tl or Pb is typically about 10% too narrow.", "With spin–orbit coupling a gap in r²SCAN+rVV10 is usually too narrow, so it needn't be nearer the real one than the gap without."], "caution": "The crystal's structure or ground state is in some doubt; see the notes after the results.", "structure": {"cell": {"a": 5.298, "b": 26.019, "c": 5.15}, "sites": [["Tl", "2a", 0, 0, 0], ["Tl", "4i", 0, 0.1875, 0], ["Mg", "4j", 0, 0.3963, 0.5], ["Br", "2c", 0.5, 0, 0.5], ["Br", "4i", 0, 0.401, 0], ["Br", "4j", 0, 0.0983, 0.5], ["Br", "4j", 0, 0.2979, 0.5]], "relaxed_in": "r²SCAN+rVV10", "starting_structure": "a calculated one from the Alexandria database"}, "values": {"electron_mass_mₑ": 0.48, "electron_masses_by_direction_mₑ": {"along b": 0.42, "along c": 0.5, "along a": 0.55}, "electron_density_of_states_mass_mₑ": 0.47, "effective_density_of_conduction_states_at_300_K_per_cm3": 8.2e+18, "conduction_bottom_at": "zone-boundary point k = (0, 1, 0)", "distance_to_the_next_conduction_band_eV": 0.8, "hole_mass_mₑ": 1.8, "hole_masses_by_direction_mₑ": {"along a": 1.1, "along b": 1.3, "along c": 49}, "hole_density_of_states_mass_mₑ": 5.8, "effective_density_of_valence_states_at_300_K_per_cm3": 3.5e+20, "valence_top_at": "near k = (0.41, 0, 0.33)", "distance_to_the_next_valence_band_eV": 0.06}, "ground_state": {"method": "r²SCAN+rVV10", "program": "dft", "energy_above_hull_meV_per_atom": 60, "magnetic_order": "none"}, "notes_on_the_results": {"notes": ["The remaining notes are on the crystal's structure and ground state.", "The crystal's strongest bonds, judged by their lengths, formed layers before its relaxation, and now form a three-dimensional network."]}, "run_times": {"this_property": ["r²SCAN+rVV10 single point with band energies, 6 runs (12 atoms, 36 k-points): from 7 s (bands at 37 k-points) to 23 s (bands at 320 k-points) on 16 vCPUs (Intel Xeon), summing to 82 s.", "r²SCAN+rVV10 single point with band energies (12 atoms, 36 k-points, bands at 1 k-point): 11 s on 4 vCPUs (Intel Xeon).", "BoltzTraP2, band interpolation and Boltzmann transport (12 atoms, 7 bands, 531 irreducible k-points): 12 s on 4 vCPUs (Intel Xeon).", "Together these used 23 vCPU-minutes."]}}